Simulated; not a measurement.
{"material": "GaN with In on 8.33% of the cation sites, as a (0001) film at +2% biaxial strain", "wanted": "its permittivity, stiffness and piezoelectric constants", "series": ["GaN with 4 X on cation sites, in a cell of 48 formula units, as a film at +2% strain: the element X changes", "GaN with 4 In on cation sites, in a cell of 48 formula units, as a film: the strain changes", "GaN with n In on cation sites, in a cell of 48 formula units, as a film at +2% strain: the number n changes"], "method": "Plane-wave PAW DFT in our DFT code, at 0 K, in a neutral periodic cell of 48 formula units, Ga44In4N48, with a smooth cutoff centred at 570 eV (510 in HSE06). Structures were searched with the learned potential PET-MAD, and relaxed on the forces of r²SCAN+rVV10. The cations are in one fixed quasi-random arrangement. The film is a bulk cell with no surfaces, whose plane is held at this strain from the same composition's stress-free wurtzite phase (positive is tensile). Its height is free. Values in r²SCAN, PBEsol and LDA are each relaxed again in that functional, on its own lattice. Gaps are between the last filled and the first empty level on four k-points that include Γ, after a search for lower electronic states, and HSE06's are on the r²SCAN+rVV10 structures. Optical permittivities and Born charges are by perturbation theory, on k-points that our DFT code refines. The ions' harmonic response, the stiffness and the Berry phases are by finite differences on a shifted 2×2×2 k-mesh.", "definitions": "Permittivities are relative and at fixed strain, stiffnesses are at fixed field, and piezoelectric constants are the proper ones. All are those of one domain, with no part from moving walls, hopping defects or a change of phase. Axis 3 is c, from a cation to the anion that it bonds along c, and the tensors are averaged about it. d33f = e33/C33 and e31f = e31 − e33·C13/C33 are a clamped film's, kt² = e33²/(e33² + ε₀·ε33·C33), and the sound speed is the longitudinal one at open circuit. Stiffnesses are the slopes of the stress in the strained state, and C13 is that of σ3. The effective polar frequency is that at which one vibration with all the Born charges' strength would give the ions' part of the permittivity. The shifts are means along axis 3, for a field or a strain along it, and linearity is tested only there. Coordinations are Hoppe's effective ones.", "known_errors": ["Mean errors of r²SCAN+rVV10 against measurements at room temperature, with marks that were set beforehand: undoped wurtzites' stiffness, 5% on 15 values (mark 10%); undoped wurtzites' piezoelectric constants, 17% on 6 values (mark 20%); undoped wurtzites' static permittivity, 8% on 5 values (mark 15%); d33 in wurtzite alloys other than AlScN, 57% on 4 values (mark 30%), which misses; their gain in d33, 37% on 6 changes with doping (mark 50%); wurtzites' optical permittivity, 12% on 11 values (mark 10%) and 37% on 5 changes with doping (mark 50%), which misses.", "For GaN alone, the sizes were off by these amounts: static permittivity +0 to +1% (2 values); stiffness −2 to +5% (5 values); optical permittivity +1% (1 value).", "Most alloys' measured values are films' or resonators', and laboratories differ by up to about half, so that error may not all be the method's. Strained films, GaN's piezoelectric constants and hosts other than AlN, GaN and ZnO weren't checked against measurements.", "Against denser k-meshes, in three alloys, the semilocal permittivities, stiffnesses and e33 moved by 0.2% at most, and the shears' e by under 2%.", "In 8 polar cells VASP, along our DFT code's patterns of shifts, differed on average by 12.6% in the ions' part of ε33, 1.2% in e33 and 0.3% in C33.", "In 12 nitride alloys, the standard deviation between two or three quasi-random arrangements was 0 to 8% in e33, 1 to 12% in d33f and 0 to 5% in ε33."], "phases": {"wurtzite": {"static_permittivity_33": {"r²SCAN+rVV10": 11.15, "r²SCAN": 11.23, "PBEsol": 11.91, "LDA": 11.36}, "static_permittivity_11": {"r²SCAN+rVV10": 10.5, "r²SCAN": 10.59, "PBEsol": 11.17, "LDA": 10.68}, "optical_permittivity_33": {"r²SCAN+rVV10": 5.76, "r²SCAN": 5.75, "PBEsol": 6.34, "LDA": 6.07}, "optical_permittivity_11": {"r²SCAN+rVV10": 5.75, "r²SCAN": 5.74, "PBEsol": 6.29, "LDA": 6.05}, "e33_C_per_m2": {"r²SCAN+rVV10": 1.09, "r²SCAN": 1.02, "PBEsol": 1.03, "LDA": 1.09}, "e31_C_per_m2": {"r²SCAN+rVV10": -0.27, "r²SCAN": -0.23, "PBEsol": -0.25, "LDA": -0.29}, "e15_C_per_m2": {"r²SCAN+rVV10": -0.22, "r²SCAN": -0.19, "PBEsol": -0.2, "LDA": -0.23}, "d33f_pm_per_V": {"r²SCAN+rVV10": 3.19, "r²SCAN": 3.03, "PBEsol": 3.2, "LDA": 3.16}, "e31f_C_per_m2": {"r²SCAN+rVV10": -0.56, "r²SCAN": -0.5, "PBEsol": -0.53, "LDA": -0.58}, "thickness_coupling_kt2_percent": {"r²SCAN+rVV10": 3.4, "r²SCAN": 3.0, "PBEsol": 3.0, "LDA": 3.3}, "C33_GPa": {"r²SCAN+rVV10": 342, "r²SCAN": 338, "PBEsol": 324, "LDA": 347}, "C11_GPa": {"r²SCAN+rVV10": 314, "r²SCAN": 311, "PBEsol": 296, "LDA": 316}, "C12_GPa": {"r²SCAN+rVV10": 105, "r²SCAN": 101, "PBEsol": 97, "LDA": 106}, "C13_GPa": {"r²SCAN+rVV10": 91, "r²SCAN": 87, "PBEsol": 85, "LDA": 92}, "C44_GPa": {"r²SCAN+rVV10": 94, "r²SCAN": 95, "PBEsol": 89, "LDA": 93}, "sound_speed_along_c_km_per_s": {"r²SCAN+rVV10": 7.63, "r²SCAN": 7.6, "PBEsol": 7.44, "LDA": 7.6}, "gap_eV": {"r²SCAN+rVV10": 1.84, "r²SCAN": 1.83, "PBEsol": 1.4, "LDA": 1.63, "HSE06": 2.7}, "lattice_constants_A": {"r²SCAN+rVV10": [3.271, 5.163], "r²SCAN": [3.279, 5.175], "PBEsol": [3.276, 5.175], "LDA": [3.245, 5.129]}, "what_explains_them_in_r²SCAN+rVV10": {"c_over_a": 1.579, "mean_u": 0.3821, "least_and_most_buckling_of_a_column_A": [0.52, 0.64], "volume_per_cation_site_A3": 23.92, "density_g_per_cm3": 6.074, "by_element": {"Ga": {"coordination": 4.0, "bond_A": 1.968, "bader_charge_e": 1.66, "born_charge_11_33_e": [2.68, 2.79], "shift_against_N_pm_per_MV_per_cm": 0.25, "shift_against_N_pm_per_percent_of_strain": 0.93}, "In": {"coordination": 4.0, "bond_A": 2.134, "bader_charge_e": 1.58, "born_charge_11_33_e": [2.77, 2.96], "shift_against_N_pm_per_MV_per_cm": 0.33, "shift_against_N_pm_per_percent_of_strain": 1.75}, "N": {"coordination": 3.9, "bond_A": 1.976, "bader_charge_e": -1.65, "born_charge_11_33_e": [-2.69, -2.8]}}, "mean_stress_in_the_plane_GPa": 8.0, "effective_polar_frequency_11_33_per_cm": [516, 505], "ions'_part_of_the_permittivity_33": {"linear": 5.39, "between fields of ±1 MV/cm": 5.39}, "with_the_ions_clamped": {"e33_C_per_m2": -0.79, "C33_GPa": 418}, "ions'_part_of_e33_C_per_m2": {"linear": 1.88, "between strains of ±0.5%": 1.88}}}}, "changes": {"from": "GaN with In on 8.33% of the cation sites, as a (0001) film at 0% biaxial strain", "the wurtzite phase's static permittivity along c": {"r²SCAN+rVV10": 0.28, "r²SCAN": 0.26, "PBEsol": 0.34, "LDA": 0.31, "methods_agree_on_the_sign": "yes"}, "the wurtzite phase's e33, in C/m²": {"r²SCAN+rVV10": 0.24, "r²SCAN": 0.24, "PBEsol": 0.24, "LDA": 0.23, "methods_agree_on_the_sign": "yes"}, "the wurtzite phase's d33 with its plane clamped, in pm/V": {"r²SCAN+rVV10": 0.98, "r²SCAN": 0.97, "PBEsol": 1.01, "LDA": 0.95, "methods_agree_on_the_sign": "yes"}, "the wurtzite phase's thickness coupling kt², in %": {"r²SCAN+rVV10": 1.5, "r²SCAN": 1.4, "PBEsol": 1.3, "LDA": 1.4, "methods_agree_on_the_sign": "yes"}, "the wurtzite phase's C33, in GPa": {"r²SCAN+rVV10": -40, "r²SCAN": -39, "PBEsol": -38, "LDA": -41, "methods_agree_on_the_sign": "yes"}}, "r²SCAN+rVV10_structure_of_the_wurtzite_phase": {"cell_A": [[9.813, 0.0, 0.0], [0.0, 11.331, 0.0], [0.0, 0.0, 10.327]], "fractional_positions": {"Ga": "0.9993 0.0013 0.9999; 0.1655 0.2501 0.9997; 0.0008 0.1666 0.2502; 0.1623 0.4158 0.2472; 0.9963 0.9998 0.5001; 0.1626 0.2510 0.5003; 0.9999 0.1669 0.7496; 0.1626 0.4173 0.7535; 0.9988 0.5004 0.0002; 0.1651 0.7498 0.0003; 0.0019 0.6669 0.2503; 0.1629 0.9161 0.2469; 0.9960 0.4990 0.5002; 0.1621 0.7516 0.5001; 0.0004 0.6661 0.7497; 0.1638 0.9165 0.7538; 0.3326 0.0002 0.0011; 0.5005 0.2477 0.0033; 0.3311 0.1692 0.2476; 0.5027 0.4118 0.2482; 0.5041 0.2470 0.4970; 0.3317 0.1643 0.7530; 0.3317 0.5009 0.0049; 0.4981 0.7514 0.9970; 0.3304 0.6720 0.2480; 0.5006 0.9188 0.2471; 0.5028 0.7520 0.5039; 0.3296 0.6705 0.7529; 0.5011 0.9169 0.7534; 0.6679 0.0001 0.9999; 0.8337 0.2492 0.9998; 0.6685 0.1648 0.2498; 0.8355 0.4125 0.2500; 0.6713 0.9985 0.4998; 0.8336 0.2488 0.4999; 0.6682 0.1626 0.7497; 0.8369 0.4160 0.7505; 0.6687 0.4978 0.0006; 0.8366 0.7518 0.9974; 0.8364 0.9192 0.2497; 0.6737 0.4991 0.5011; 0.8351 0.7506 0.5032; 0.6698 0.6690 0.7510; 0.8349 0.9174 0.7504", "In": "0.3326 0.0001 0.4972; 0.5003 0.4149 0.7502; 0.3313 0.5017 0.4926; 0.6671 0.6676 0.2478", "N": "0.0002 0.0027 0.1891; 0.1650 0.2505 0.1886; 0.9990 0.1650 0.4408; 0.1511 0.4115 0.4350; 0.0001 0.0011 0.6907; 0.1668 0.2506 0.6915; 0.9999 0.1669 0.9395; 0.1657 0.4169 0.9437; 0.9979 0.5009 0.1895; 0.1646 0.7501 0.1890; 0.9985 0.6647 0.4411; 0.1517 0.9123 0.4351; 0.9997 0.5000 0.6906; 0.1644 0.7523 0.6907; 0.0005 0.6659 0.9391; 0.1652 0.9166 0.9435; 0.3313 0.0015 0.1931; 0.5007 0.2458 0.1919; 0.3318 0.1805 0.4356; 0.5149 0.4114 0.4389; 0.3316 0.9977 0.7040; 0.4999 0.2351 0.6859; 0.3329 0.1673 0.9429; 0.4989 0.4157 0.9562; 0.3330 0.5008 0.1971; 0.4884 0.7571 0.1840; 0.3334 0.6833 0.4365; 0.5142 0.9123 0.4358; 0.3199 0.5072 0.6985; 0.4995 0.7504 0.6945; 0.3318 0.6671 0.9425; 0.5007 0.9182 0.9424; 0.6685 0.9996 0.1893; 0.8348 0.2475 0.1900; 0.6697 0.1636 0.4396; 0.8344 0.4142 0.4398; 0.6681 0.9973 0.6905; 0.8329 0.2494 0.6904; 0.6670 0.1665 0.9402; 0.8343 0.4153 0.9401; 0.6694 0.4874 0.1878; 0.8468 0.7573 0.1857; 0.6682 0.6661 0.4541; 0.8341 0.9152 0.4401; 0.6800 0.5055 0.6896; 0.8360 0.7520 0.6930; 0.6674 0.6666 0.9432; 0.8339 0.9180 0.9397"}}, "run_times": ["one phase's search with PET-MAD, and its r²SCAN+rVV10 relaxations in our DFT code (96 atoms): 169 s on 4 vCPUs (AMD EPYC).", "one phase's search with PET-MAD, and its r²SCAN+rVV10 relaxations in our DFT code (96 atoms): 137 s on 8 vCPUs (AMD EPYC).", "one phase's r²SCAN+rVV10 relaxations in our DFT code as a clamped film, with starts and steps from PET-MAD (96 atoms): 86 s on 8 vCPUs (AMD EPYC).", "r²SCAN+rVV10 relaxations and responses to fields and strains, for 1 phase, in our DFT code (96 atoms): 4,642 s on 16 vCPUs (AMD EPYC).", "the phases relaxed again in r²SCAN, in our DFT code, with steps from PET-MAD (96 atoms): 78 s on 8 vCPUs (Intel Xeon).", "r²SCAN relaxations and responses to fields and strains, for 1 phase, in our DFT code (96 atoms): 2,971 s on 16 vCPUs (AMD EPYC).", "the phases relaxed again in PBEsol, in our DFT code, with steps from PET-MAD (96 atoms): 74 s on 8 vCPUs (Intel Xeon).", "PBEsol relaxations and responses to fields and strains, for 1 phase, in our DFT code (96 atoms): 3,624 s on 16 vCPUs (Intel Xeon).", "the phases relaxed again in LDA, in our DFT code, with steps from PET-MAD (96 atoms): 58 s on 8 vCPUs (AMD EPYC).", "LDA relaxations and responses to fields and strains, for 1 phase, in our DFT code (96 atoms): 3,091 s on 16 vCPUs (Intel Xeon).", "HSE06 single points in our DFT code, with a search for lower electronic states (96 atoms): 277 s on 16 vCPUs (Intel Xeon)."]}